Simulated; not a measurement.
{"formula": "NaBaBO3", "space_group": "C2/m", "property": "phonon spectrum", "method": {"name": "harmonic phonons by finite displacements in r²SCAN", "program": "The DFT code for the forces and phonopy 4.13 for the interpolation, with our own scripts for the force constants and sums", "known_error": "In our tests of r²SCAN on insulators without moments, the highest optical frequency at Γ, without any longitudinal shift, was typically 1.3% from the measured one (91 crystals) and the entropy at 298 K 1.2% (62), with nine in ten within about 6 and 4%, but one soft polar mode was 30% too low."}, "notes": ["The force constants are from frozen waves at 6 distinct wavevectors, on a superlattice that is at least 11 Å across.", "The LO–TO splitting is from Born charges and ε∞ found by perturbation theory with r²SCAN.", "The optical frequencies at Γ are without the shift of the longitudinal modes.", "The sums over the modes are given whether or not the crystal survives to each temperature, and leave out anharmonicity and thermal expansion.", "An instability between the calculated wavevectors could be missed, as could a weak one to a uniform strain.", "The Debye temperature is that of a Debye spectrum with the same mean frequency, and can lie far from the usual one, which rests on the sound waves.", "The dispersion's lines are in the reciprocal axes of the conventional cell, and run from Γ up to the wave that doubles the primitive cell. A point with * is interpolated, which is least sure for the lowest branches, and can make a real mode imaginary. At ζ = 0 the longitudinal modes have their shift for that direction.", "Wavevectors q are in the reciprocal axes of the conventional cell.", "The remaining notes are on the crystal's structure and ground state.", "The gap in r²SCAN is typically 20 to 30% too narrow, by our tests."], "values": {"has_imaginary_modes": false, "highest_frequency_cm-1": 1312, "optical_frequencies_at_gamma_cm-1": [83, 85, 108, 120, 133, 148, 157, 163, 170, 181, 185, 189, 196, 206, 207, 208, 219, 240, 246, 248, 267, 570, 574, 584, 586, 789, 794, 910, 912, 1220, 1224, 1229, 1229], "highest_longitudinal_frequency_at_gamma_cm-1": 1312, "frequencies_at_zone_boundary_cm-1": {"q = (0, 0, 1/2)": [39, 53, 57, 66, 100, 101, 118, 153, 156, 166, 169, 172, 175, 180, 191, 196, 206, 208, 209, 223, 227, 241, 300, 307, 569, 575, 583, 587, 795, 797, 911, 911, 1220, 1230, 1233, 1237], "q = (1/2, 1/2, 0)": [59, 71, 84, 88, 100, 111, 130, 149, 162, 169, 180, 187, 189, 195, 195, 211, 225, 230, 234, 235, 246, 251, 266, 277, 581, 582, 594, 605, 790, 793, 905, 907, 1213, 1229, 1240, 1298], "q = (1, 0, 0)": [66, 84, 85, 92, 94, 107, 120, 133, 163, 174, 179, 180, 182, 184, 189, 223, 225, 228, 232, 235, 244, 258, 277, 285, 569, 577, 605, 609, 792, 794, 906, 908, 1206, 1233, 1246, 1286], "q = (1, 0, 1/2)": [81, 82, 84, 92, 120, 127, 135, 154, 156, 157, 166, 168, 172, 192, 198, 213, 220, 232, 238, 241, 241, 250, 269, 277, 573, 574, 601, 610, 789, 797, 906, 907, 1213, 1227, 1252, 1283], "q = (1/2, 1/2, 1/2)": [82, 84, 87, 90, 106, 119, 140, 149, 163, 164, 174, 179, 187, 197, 200, 214, 216, 227, 232, 236, 243, 252, 270, 272, 580, 583, 593, 601, 790, 795, 905, 905, 1219, 1226, 1257, 1274]}, "dispersion_cm-1": {"(ζ, 0, 0)": {"ζ = 0": [0, 0, 0, 82, 85, 108, 120, 133, 148, 157, 169, 181, 185, 186, 189, 205, 206, 207, 208, 223, 246, 248, 267, 339, 570, 574, 586, 595, 791, 794, 910, 912, 1220, 1224, 1229, 1291], "ζ = 1/2*": [43, 54, 89, 93, 99, 108, 108, 121, 158, 169, 170, 179, 185, 185, 195, 204, 217, 218, 223, 226, 250, 251, 262, 320, 569, 577, 595, 602, 791, 794, 908, 909, 1211, 1233, 1235, 1289], "ζ = 1": [66, 84, 85, 92, 94, 107, 120, 133, 163, 174, 179, 180, 182, 184, 189, 223, 225, 228, 232, 235, 244, 258, 277, 285, 569, 577, 605, 609, 792, 794, 906, 908, 1206, 1233, 1246, 1286]}, "(0, ζ, 0)": {"ζ = 0": [0, 0, 0, 82, 85, 108, 120, 133, 148, 163, 168, 170, 181, 189, 196, 202, 205, 207, 216, 219, 240, 248, 267, 337, 574, 580, 584, 586, 789, 794, 910, 912, 1220, 1224, 1229, 1305], "ζ = 1/2*": [44, 78, 85, 94, 107, 108, 120, 155, 166, 170, 176, 183, 187, 197, 210, 218, 224, 224, 237, 242, 243, 249, 254, 274, 579, 586, 592, 603, 790, 793, 904, 907, 1224, 1226, 1239, 1293], "ζ = 1": [66, 84, 85, 92, 94, 107, 120, 133, 163, 174, 179, 180, 182, 184, 189, 223, 225, 228, 232, 235, 244, 258, 277, 285, 569, 577, 605, 609, 792, 794, 906, 908, 1206, 1233, 1246, 1286]}, "(0, 0, ζ)": {"ζ = 0": [0, 0, 0, 82, 85, 108, 126, 133, 148, 157, 165, 181, 185, 189, 191, 205, 207, 208, 215, 232, 246, 248, 266, 323, 570, 574, 584, 586, 794, 799, 910, 912, 1220, 1224, 1229, 1243], "ζ = 1/4*": [20, 34, 62, 74, 80, 108, 124, 138, 153, 162, 164, 176, 181, 191, 192, 198, 206, 208, 213, 230, 231, 244, 284, 318, 570, 575, 584, 587, 794, 798, 910, 911, 1220, 1227, 1229, 1241], "ζ = 1/2": [39, 53, 57, 66, 100, 101, 118, 153, 156, 166, 169, 172, 175, 180, 191, 196, 206, 208, 209, 223, 227, 241, 300, 307, 569, 575, 583, 587, 795, 797, 911, 911, 1220, 1230, 1233, 1237]}}, "density_of_states": {"bin_width_cm-1": 100, "percent_of_modes": [12, 29, 25, 1, 0, 9, 2, 6, 0, 6, 0, 0, 11, 0]}, "mean_frequency_cm-1": 414, "mean_frequency_by_element_cm-1": {"Na": 199, "Ba": 106, "B": 894, "O": 429}, "debye_temperature_of_the_mean_frequency_K": 795, "widest_gap_cm-1": 294, "branch_groups": [{"branches": 24, "range_cm-1": [0, 340], "kinetic_energy_percent": {"O": 45, "Ba": 25, "Na": 25}}, {"branches": 4, "range_cm-1": [568, 610], "kinetic_energy_percent": {"O": 92}}, {"branches": 2, "range_cm-1": [789, 801], "kinetic_energy_percent": {"B": 83, "O": 16}}, {"branches": 2, "range_cm-1": [903, 912], "kinetic_energy_percent": {"O": 100}}, {"branches": 4, "range_cm-1": [1206, 1312], "kinetic_energy_percent": {"B": 73, "O": 27}}], "zero_point_energy_meV_per_atom": 77.1, "vibrational_free_energy_meV_per_atom": {"50 K": 77, "100 K": 75, "200 K": 63, "298 K": 43, "600 K": -51, "1000 K": -228}, "vibrational_entropy_J_per_K_mol_atoms": {"50 K": 1.9, "100 K": 6.7, "200 K": 15.7, "298 K": 22.4, "600 K": 36.5, "1000 K": 48.2}, "isochoric_heat_capacity_J_per_K_mol_atoms": {"50 K": 4.1, "100 K": 10.1, "200 K": 15.4, "298 K": 18.1, "600 K": 22.1, "1000 K": 23.7}, "isochoric_specific_heat_at_298_K_J_per_g_K": 0.496, "mean_on_site_force_constant_N_per_m": {"Na": 58, "Ba": 111, "B": 607, "O": 274}, "rms_displacement_along_one_axis_at_298_K_Å": {"Na": 0.113, "Ba": 0.09, "B": 0.086, "O": 0.113}, "rms_displacement_along_one_axis_at_0_K_Å": {"Na": 0.064, "Ba": 0.037, "B": 0.054, "O": 0.065}, "rms_displacement_by_axis_at_298_K_Å": {"Na": {"a": 0.105, "b": 0.109, "c": 0.12}, "Ba": {"a": 0.08, "b": 0.089, "c": 0.1}, "B": {"a": 0.08, "b": 0.086, "c": 0.091}, "O": {"a": 0.09, "b": 0.093, "c": 0.142}}}, "structure": {"cell": {"a": 9.569, "b": 5.561, "c": 6.155, "beta": 99.03}, "sites": [["Na", "2a", 0, 0, 0], ["Na", "2c", 0, 0, 0.5], ["Ba", "4i", 0.3336, 0, 0.2571], ["B", "4i", 0.332, 0, 0.7485], ["O", "4i", 0.2016, 0, 0.8198], ["O", "8j", 0.1024, 0.2857, 0.2896]], "relaxed_in": "r²SCAN", "starting_structure": "a measured one from the Crystallography Open Database"}, "ground_state": {"method": "r²SCAN", "program": "dft", "energy_above_hull_meV_per_atom": 0, "magnetic_order": "none"}, "notes_on_the_results": {"notes": ["The zone's boundary is listed only where a wave doubles the cell. The softest mode there has 61% of its kinetic energy on Ba and 29% on O, and moves the atoms mostly along b. O moves furthest."]}, "run_times": {"this_property": ["r²SCAN single point, 101 runs: from 10 s (12 atoms, 4×4×4 k-mesh) to 25 s (24 atoms, 32 k-points) on 4 vCPUs (AMD EPYC), summing to 32 min.", "r²SCAN DFPT permittivity and Born charges with their ground state (12 atoms, 48 k-points, further k-points of its own for the field's response): 12 s on 16 vCPUs (AMD EPYC).", "phonopy, phonon spectrum and thermal properties from given force constants (12 atoms): 4 s on 4 vCPUs (AMD EPYC).", "phonopy, phonon density of states from given force constants (12 atoms): 3 s on 4 vCPUs (AMD EPYC).", "phonopy, phonon dispersion from given force constants (12 atoms): 2 s on 4 vCPUs (AMD EPYC).", "Together these used 2.2 vCPU-hours."]}}